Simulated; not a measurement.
{"material": "amorphous SiO₂/largely crystalline HfO₂ with an oxide layer of 50% La and 50% Lu, at 10.9×10¹⁴ cations/cm²", "family": "thinner and thicker dipole layers between amorphous silica and largely crystalline hafnia", "design": {"dopant": "La", "codopant": "Lu", "share": 50, "cations": 12}, "added_cations_1e14_per_cm2": {"La": 5.44, "Lu": 5.44}, "method": "Learned potentials made this structure. NEP89 quenched the two films, and PET-MAD relaxed them, and then, with every mass set to 25 u, melted the middle of the stack at 5000 K, held it at 3200 K for 4.5 ps, cooled it to 1400 K in 9 ps and then to 100 K, and relaxed it. r²SCAN at 500 eV (PAW, Γ point, dipole correction) then relaxed it for up to 12 steps, towards 0.12 eV/Å. Atoms tagged 0 stayed where the potentials put them, and those tagged 2 moved as one body. The undoped stacks' and crystalline oxides' values were calculated beforehand in the DFT code, with the same PAW files. A threshold shift is the vacuum step of a blank, which is the same stack with a layer of HfO₂, less this stack's. The blank's layer has as many cations as this one. What HSE06 adds to the blank is taken from a blank with eight. No cell was tested for whether bonds still join the silica to the hafnia.", "check_against_measurements": "At this dose the method failed its check. With La, Al and Y, mean shifts from the blank were 0.37 V off, where predicting no shift gives 0.29, though the three came out in the measured order. From the stack with no layer, which wasn't the check's zero, they were 0.20 V off. The measured values were interpolated or scaled from other doses, and the other elements and quantities are unchecked at this one. Measured with La alone, in other stacks: −55 mV for each 10¹⁴/cm² (Suarez-Segovia et al., IEEE Electron Device Letters), and −0.35 V from a cap of unknown dose (Sato et al., VLSI Symposium 2008). No measured shift was compared for Lu.", "limits": "There is no silicon channel, gate metal or fixed charge, and the layer was put at the interface by hand. The potentials have no explicit long-range electrostatics. PET-MAD's energies favour large dipoles more than r²SCAN's do, so it probably exaggerates differences between layers. The slab's free faces can set its gap. The melt's height is fixed by an assumed volume for each oxide, which the added thickness mostly repeats.", "note": "This is one small glass. Its step scatters from glass to glass by 0.6 to 1.2 V, depending on the layer, so only the mean of many is a prediction. A state's shares are as the DFT code divides it among the atoms, and another division would give other shares.", "zero_of_the_shifts": "The blank only adds HfO₂ to HfO₂, which should shift nothing, yet its vacuum step lies 0.41 ± 0.05 V from that of the stack with no layer, for an unknown cause. So the zero of these shifts is unsure by about that much, and those from the blank were mostly more negative than the measured ones.", "threshold_shift_of_all_cells_V": {"mean": -0.626, "standard_error": 0.07, "cells": 127, "mean_from_the_stack_with_no_layer": -0.213}, "r2SCAN": {"vacuum_step_hafnia_less_silica_eV": -0.339, "slab_gap_eV": 4.151, "highest_filled_state_shares": {"O": 0.91, "Si": 0.0, "Hf": 0.03, "La": 0.03, "Lu": 0.03}, "lowest_empty_state_shares": {"O": 0.67, "Si": 0.21, "Hf": 0.02, "La": 0.04, "Lu": 0.06}, "threshold_shift_V": -0.947, "largest_force_left_eV_per_angstrom": 0.73, "dopants": {"La": {"effective_coordination_number": 5.51, "oxygen_bond_angstrom": 2.423, "share_of_its_oxygens_on_Si": 0.17, "share_of_its_oxygens_on_Hf": 0.66}, "Lu": {"effective_coordination_number": 4.75, "oxygen_bond_angstrom": 2.159, "share_of_its_oxygens_on_Si": 0.42, "share_of_its_oxygens_on_Hf": 0.33}}, "Si_O_Si_bridges": 45, "oxygens_on_one_Si": 7, "O_O_bonds": 0}, "structure_from_the_learned_potentials": {"cell_angstrom": [10.5, 10.5, 30.0], "elements": "O O Si Si Si Si O Si O O O Si O O O O O O O O Si Si Si Si O O O O O O O Si O O O O O O Si O Si O O O Si Si Si Si O O Si Si Si O O O Si O O O O O O Si Si Si O O O O O O Hf O O O Hf O Hf O O Hf Hf O Hf O O O O Hf O Hf Hf O O O O O O O O O O O O O O O O Hf O O Hf Hf O Hf O O O O Hf Hf Hf O Hf Hf Hf Hf O O O O O O Hf O O O O Hf Hf O O Hf La O O Lu O O O O O La O O La La Lu O Lu O La La O Lu O O Lu O O O Lu O", "tags": "010000111110011101010010010000100010011011011011111011111011000100110000112111222221222122211122112221212111111212222112121212211211222112112121111111111111111111111111111111", "positions_angstrom": [[1.488, 1.186, 6.836], [3.866, 1.611, 9.724], [5.208, 3.607, 6.181], [2.001, 6.512, 8.401], [0.108, 1.765, 7.531], [2.524, 10.424, 6.611], [0.319, 3.19, 11.013], [8.292, 0.08, 12.274], [3.506, 3.801, 11.275], [7.252, 1.102, 13.069], [7.348, 3.994, 14.698], [10.142, 4.735, 7.831], [2.964, 9.984, 8.129], [6.531, 7.964, 9.6], [4.616, 9.681, 10.209], [10.328, 4.006, 14.559], [0.076, 7.246, 5.037], [8.772, 9.609, 13.462], [6.92, 10.474, 6.049], [5.092, 10.049, 12.866], [5.449, 0.636, 6.383], [6.545, 5.991, 6.322], [3.474, 4.782, 12.585], [3.738, 6.014, 6.046], [5.057, 3.62, 7.797], [5.856, 3.509, 10.015], [7.717, 6.801, 5.566], [5.443, 2.107, 5.704], [2.614, 6.814, 5.213], [1.752, 9.341, 5.679], [2.176, 7.245, 9.818], [5.653, 4.68, 8.86], [9.348, 0.839, 7.022], [1.266, 7.563, 7.405], [5.239, 7.682, 11.826], [9.539, 5.99, 7.01], [3.376, 6.123, 7.63], [2.924, 8.758, 11.923], [9.526, 4.152, 10.719], [9.103, 8.836, 6.152], [4.492, 9.119, 11.709], [0.151, 1.473, 9.153], [10.342, 3.314, 7.051], [9.534, 1.051, 11.788], [5.992, 6.875, 10.639], [9.23, 7.217, 5.966], [4.579, 2.718, 10.696], [5.58, 1.08, 13.225], [5.03, 5.808, 9.927], [9.189, 4.312, 9.116], [0.355, 1.568, 10.788], [4.172, 0.146, 9.008], [2.059, 7.454, 11.409], [7.304, 6.237, 11.388], [10.034, 5.666, 11.134], [8.98, 8.011, 10.501], [8.908, 6.781, 11.594], [7.96, 9.428, 8.246], [1.515, 0.741, 11.462], [7.569, 10.062, 10.905], [6.523, 4.466, 5.755], [3.907, 4.44, 5.618], [3.986, 0.092, 5.863], [7.814, 8.916, 9.765], [1.427, 7.761, 5.789], [8.323, 10.082, 6.82], [4.896, 5.127, 13.231], [2.597, 6.111, 12.109], [5.176, 6.732, 5.855], [1.083, 5.178, 8.441], [6.45, 5.825, 7.973], [5.37, 0.556, 8.002], [7.449, 1.663, 20.803], [5.853, 4.649, 17.168], [7.506, 4.045, 23.141], [0.399, 5.466, 19.299], [5.772, 9.798, 19.206], [1.037, 8.02, 18.265], [7.507, 7.826, 24.52], [0.511, 6.579, 22.938], [4.006, 4.05, 23.15], [5.757, 5.161, 23.424], [4.004, 7.828, 24.525], [7.438, 0.484, 19.213], [5.757, 10.417, 23.432], [0.506, 4.049, 23.15], [9.256, 1.28, 24.912], [5.457, 2.7, 20.672], [2.255, 1.284, 24.92], [4.006, 2.58, 24.544], [5.756, 1.282, 24.91], [9.188, 4.127, 19.498], [7.675, 6.753, 20.768], [3.414, 2.965, 18.215], [2.256, 8.977, 24.957], [2.256, 3.729, 24.963], [8.053, 5.885, 19.02], [2.18, 7.867, 20.804], [9.253, 3.725, 24.962], [0.509, 9.303, 23.14], [3.999, 1.331, 22.957], [9.242, 5.361, 21.31], [2.255, 6.534, 24.903], [1.487, 4.572, 17.11], [7.505, 1.327, 22.955], [7.423, 3.167, 19.174], [2.234, 5.328, 21.231], [5.806, 5.864, 21.208], [9.077, 1.892, 15.717], [5.313, 3.512, 18.762], [3.963, 0.354, 19.274], [3.994, 6.579, 22.939], [0.542, 6.711, 20.871], [0.508, 7.827, 24.525], [5.758, 8.973, 24.952], [2.256, 10.423, 23.438], [7.506, 9.3, 23.134], [8.93, 6.637, 13.201], [9.467, 7.892, 20.714], [4.004, 9.304, 23.14], [2.355, 9.324, 19.355], [0.506, 2.58, 24.544], [3.871, 1.452, 20.932], [9.257, 6.53, 24.892], [0.462, 1.472, 20.756], [9.256, 5.16, 23.424], [2.256, 5.167, 23.429], [3.925, 6.565, 20.762], [5.752, 0.173, 21.266], [5.759, 3.726, 24.963], [6.764, 7.235, 15.292], [2.253, 0.12, 21.325], [5.754, 6.532, 24.89], [0.508, 1.332, 22.957], [7.506, 2.578, 24.54], [9.216, 4.126, 17.343], [9.26, 0.245, 21.253], [9.255, 8.97, 24.95], [7.023, 8.31, 19.707], [0.237, 3.042, 16.287], [9.258, 10.417, 23.433], [4.411, 8.144, 19.567], [7.504, 6.573, 22.936], [2.042, 4.105, 19.225], [3.488, 4.312, 15.889], [1.927, 2.128, 15.881], [5.178, 1.472, 14.692], [0.605, 5.741, 13.513], [0.768, 0.13, 19.255], [0.746, 6.904, 15.201], [9.222, 2.705, 20.983], [8.962, 8.521, 16.863], [5.129, 1.992, 12.01], [0.963, 9.867, 13.314], [2.444, 4.362, 13.766], [2.369, 9.62, 14.897], [9.241, 9.469, 19.026], [5.69, 6.942, 17.475], [8.714, 2.852, 13.685], [3.165, 9.365, 17.526], [2.278, 8.002, 16.249], [0.352, 2.836, 19.034], [3.761, 0.827, 16.555], [10.024, 6.416, 17.144], [3.793, 6.552, 16.265], [6.851, 5.795, 13.758], [5.7, 2.022, 17.471], [3.932, 5.252, 19.215], [7.425, 3.054, 16.659], [0.676, 7.747, 12.163], [2.266, 2.679, 20.739], [6.112, 9.404, 17.209], [7.58, 9.113, 15.53], [8.41, 3.753, 11.776]]}, "structure_after_r2SCAN": {"cell_angstrom": [10.5, 10.5, 30.0], "elements": "O O Si Si Si Si O Si O O O Si O O O O O O O O Si Si Si Si O O O O O O O Si O O O O O O Si O Si O O O Si Si Si Si O O Si Si Si O O O Si O O O O O O Si Si Si O O O O O O Hf O O O Hf O Hf O O Hf Hf O Hf O O O O Hf O Hf Hf O O O O O O O O O O O O O O O O Hf O O Hf Hf O Hf O O O O Hf Hf Hf O Hf Hf Hf Hf O O O O O O Hf O O O O Hf Hf O O Hf La O O Lu O O O O O La O O La La Lu O Lu O La La O Lu O O Lu O O O Lu O", "tags": "010000111110011101010010010000100010011011011011111011111011000100110000112111222221222122211122112221212111111212222112121212211211222112112121111111111111111111111111111111", "positions_angstrom": [[1.488, 1.186, 6.836], [3.834, 1.61, 9.653], [5.208, 3.607, 6.181], [2.001, 6.512, 8.401], [0.108, 1.765, 7.531], [2.524, 10.424, 6.611], [0.088, 3.158, 11.112], [8.189, -0.083, 12.143], [3.512, 3.857, 10.934], [7.172, 0.882, 13.0], [7.43, 3.505, 14.343], [10.142, 4.735, 7.831], [2.964, 9.984, 8.129], [6.507, 7.928, 9.525], [4.578, 9.669, 10.194], [10.386, 3.715, 14.333], [0.076, 7.246, 5.037], [8.73, 9.332, 13.169], [6.92, 10.474, 6.049], [4.866, 10.092, 12.833], [5.449, 0.636, 6.383], [6.545, 5.991, 6.322], [3.49, 4.74, 12.31], [3.738, 6.014, 6.046], [5.057, 3.62, 7.797], [5.942, 3.463, 9.943], [7.717, 6.801, 5.566], [5.443, 2.107, 5.704], [2.614, 6.814, 5.213], [1.752, 9.341, 5.679], [2.153, 7.236, 9.801], [5.653, 4.68, 8.86], [9.348, 0.839, 7.022], [1.266, 7.563, 7.405], [5.189, 7.713, 11.796], [9.539, 5.99, 7.01], [3.376, 6.123, 7.63], [2.782, 8.756, 11.836], [9.387, 4.206, 10.67], [9.103, 8.836, 6.152], [4.361, 9.097, 11.681], [0.162, 1.511, 9.15], [10.342, 3.314, 7.051], [9.359, 0.98, 11.64], [6.054, 6.908, 10.674], [9.23, 7.217, 5.966], [4.604, 2.715, 10.56], [5.529, 1.071, 13.107], [5.122, 5.785, 9.984], [9.136, 4.312, 9.067], [0.246, 1.542, 10.79], [4.172, 0.146, 9.008], [1.928, 7.456, 11.38], [7.435, 6.433, 11.408], [10.03, 5.652, 11.046], [9.043, 8.094, 10.409], [9.177, 6.976, 11.645], [7.96, 9.428, 8.246], [1.408, 0.828, 11.568], [7.387, 10.009, 10.807], [6.523, 4.466, 5.755], [3.907, 4.44, 5.618], [3.986, 0.092, 5.863], [7.783, 8.871, 9.718], [1.427, 7.761, 5.789], [8.323, 10.082, 6.82], [4.927, 4.978, 12.96], [2.544, 6.109, 12.062], [5.176, 6.732, 5.855], [1.083, 5.178, 8.441], [6.45, 5.825, 7.973], [5.37, 0.556, 8.002], [7.628, 1.092, 20.241], [6.003, 3.963, 16.682], [7.674, 3.51, 22.549], [0.515, 4.839, 18.69], [5.962, 9.296, 18.616], [1.11, 7.338, 18.245], [7.674, 7.291, 23.928], [0.679, 6.044, 22.347], [4.174, 3.516, 22.559], [5.924, 4.627, 22.832], [4.172, 7.294, 23.934], [7.667, -0.083, 18.648], [5.924, 9.882, 22.841], [0.674, 3.515, 22.558], [9.424, 0.745, 24.321], [5.599, 2.176, 20.194], [2.423, 0.75, 24.328], [4.174, 2.046, 23.952], [5.924, 0.747, 24.318], [9.309, 3.586, 18.948], [7.846, 6.226, 20.227], [3.542, 2.368, 17.616], [2.424, 8.442, 24.365], [2.424, 3.194, 24.372], [8.157, 5.357, 18.436], [2.421, 7.336, 20.491], [9.42, 3.19, 24.37], [0.677, 8.769, 22.548], [4.166, 0.797, 22.365], [9.382, 4.814, 20.703], [2.422, 6.0, 24.312], [1.707, 3.967, 16.54], [7.672, 0.792, 22.363], [7.543, 2.603, 18.678], [2.364, 4.788, 20.584], [5.97, 5.326, 20.624], [9.273, 1.36, 15.152], [5.436, 2.893, 18.271], [4.131, -0.2, 18.787], [4.162, 6.045, 22.348], [0.744, 6.224, 20.167], [0.676, 7.292, 23.933], [5.926, 8.438, 24.36], [2.424, 9.888, 22.846], [7.674, 8.765, 22.542], [9.04, 6.518, 13.213], [9.594, 7.342, 20.271], [4.172, 8.769, 22.549], [2.518, 8.78, 19.04], [0.674, 2.045, 23.953], [4.022, 0.947, 20.384], [9.425, 5.995, 24.3], [0.614, 0.938, 20.174], [9.424, 4.626, 22.832], [2.424, 4.632, 22.837], [4.084, 6.016, 20.212], [5.957, -0.359, 20.68], [5.927, 3.192, 24.371], [7.106, 6.523, 15.094], [2.413, -0.399, 20.767], [5.922, 5.998, 24.299], [0.676, 0.797, 22.366], [7.674, 2.043, 23.949], [9.235, 3.528, 16.832], [9.426, -0.287, 20.683], [9.423, 8.435, 24.358], [7.166, 7.753, 19.115], [0.374, 2.477, 15.98], [9.425, 9.882, 22.842], [4.567, 7.591, 19.031], [7.672, 6.039, 22.345], [2.203, 3.584, 18.648], [3.768, 3.835, 15.339], [1.726, 1.227, 15.24], [5.089, 1.585, 14.526], [0.655, 5.371, 13.277], [0.944, -0.403, 18.717], [0.925, 6.491, 14.916], [9.425, 2.157, 20.395], [9.194, 8.014, 16.389], [5.133, 2.02, 11.895], [1.045, 10.003, 13.553], [2.486, 4.057, 13.384], [2.599, 9.045, 14.588], [9.438, 8.876, 18.544], [5.988, 6.298, 17.128], [8.915, 2.571, 13.351], [3.144, 8.853, 17.16], [2.541, 7.378, 15.895], [0.491, 2.252, 18.316], [3.786, 0.283, 16.226], [9.993, 5.813, 16.547], [4.109, 6.028, 15.756], [7.015, 5.293, 13.35], [5.853, 1.276, 17.152], [4.093, 4.658, 18.657], [7.497, 2.39, 16.189], [0.454, 7.697, 11.986], [2.396, 2.135, 20.116], [6.218, 8.825, 16.632], [7.758, 8.472, 15.077], [8.222, 3.846, 11.692]]}, "run_times": ["melt and quench of 2 cells with the learned potential PET-MAD, 64 runs (174 atoms): 2,757 to 5,370 s each on 4 vCPUs (AMD EPYC, Intel Xeon).", "r²SCAN relaxation, 128 runs (174 atoms): 119 to 1,285 s each on 16 vCPUs (AMD EPYC, Intel Xeon).", "HSE06 single point, 3 runs (174 atoms): 583 to 1,109 s each on 16 vCPUs (AMD EPYC, Intel Xeon)."]}